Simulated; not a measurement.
{"title": "Mg in place of In, by its depth in InP(001)-2×4 with mixed dimers", "sort": "surface segregation", "process": "epitaxy on InP from the vapour, or its doping, pretreatment or contamination", "equation": "Mg (deep) + In (shallow) → Mg (shallow) + In (deep)", "surface": "InP(001)-2×4 with mixed dimers: one In–P dimer on a whole layer of paired In atoms. It is clean.", "series": [{"series": "surface segregation, as the dopant changes (its sublattice: cation sites; crystal: InP; face: (001)-2×4 with mixed dimers; cover: none)", "what_changes": "the dopant", "here": "Mg"}, {"series": "surface segregation, as the face changes (dopant: Mg; its sublattice: cation sites; crystal: InP; cover: none)", "what_changes": "the face", "here": "(001)-2×4 with mixed dimers"}], "method": {"slab": "The slab has 11 atomic layers, and was built at the bulk's r²SCAN+rVV10 lattice constants. Its lowest two layers are held, as is the underside's ending of H on three dangling bonds in four. The top's reconstruction and cover were chosen, and weren't tested against others. The dopant was relaxed from the lattice's sites. No other form, such as an interstitial, was searched for. For this record DFT relaxed all but the 56 held atoms of the slab's 188 (In₈₁MgP₈₂H₂₄), in a periodic cell of 16.65 by 16.65 Å at 90° (2.77 nm²) that is 27.5 Å high.", "dft": "Plane-wave PAW DFT in our DFT code, with a cutoff of 510 eV (around which the plane waves fade out), the single k-point (0.25, 0.25), Gaussian smearing of 0.02 eV and a dipole correction. Structures were converged on r²SCAN+rVV10's own forces, to 0.03 eV/Å unless a doubt says otherwise, by our optimiser, in which a learned potential only chooses the next point. Each energy is then a single point with a search for lower electronic states, magnetic ones included. The values in HSE06-D3(BJ), rev-vdW-DF2 and RPBE are such single points on r²SCAN+rVV10's structures, and not those methods' own minima or saddles. RPBE has no dispersion term, so can put a state that dispersion binds, as it does a large adsorbed molecule, far too high.", "search": "Each slab was relaxed by DFT from the built lattice, with no search for rebuilt forms, so a lower form may exist.", "warnings": "The optimiser's points go through the program's interface for dynamics, which can warn of a trajectory's energy whenever the search jumps to an unrelated structure. A real change of electronic state at a given structure shows against its single point, and is then listed as a doubt."}, "known_errors": ["This sort of step missed our check against measurements. Against 6 measured segregation enthalpies on Si(001) and Ge(001), r²SCAN+rVV10 was off by 0.29 eV on average (53% of their mean size), and too low in 4. On the same structures the error was 0.30 eV (53%) in HSE06-D3(BJ), 0.26 eV (47%) in rev-vdW-DF2, 0.28 eV (51%) in RPBE. Of 9 differences over 0.3 eV between those cases, r²SCAN+rVV10 had the right sign in 8, and was off by 0.39 eV (72%) on average. The references are all one laboratory's, from growth that may not have reached equilibrium, and no compound was checked.", "On our structures, mostly of non-metals, VASP's single points repeated 133 of r²SCAN+rVV10's barriers to 0.008 eV on average (1% of their mean size), and 159 reaction energies to 0.012 eV (1%). A finer k-mesh moved such values by under 0.01 eV on average (under 1%), and by 0.17 eV at most.", "Segregation energies can depend more on the k-mesh than that average, where the dopant gives a carrier. A dopant can also give its carrier to the surface's own states, and its energy then needn't have levelled off by the deep reference's layer.", "Energies are electronic ones, extrapolated to no smearing, with no zero-point, thermal or entropy terms and no spin–orbit coupling. They hold for this slab and coverage, and the slab's size wasn't varied for this case."], "values": [{"quantity": "segregation energy to the top atomic layer", "definition": "The neutral slab's energy with the Mg atom there, less that with it in the sixth atomic layer, so it's negative where the shallower site is favoured. There is one Mg atom to 277 Å² of the face, so neither state is the dilute bulk's. Where a layer has several such sites, the lowest counts.", "eV": {"r²SCAN+rVV10": 0.3, "HSE06-D3(BJ)": 0.26, "rev-vdW-DF2": 0.27, "RPBE": 0.29}, "agreement": "The slab's 3 methods with dispersion agree on the sign, and span 0.04 eV, or 13% of r²SCAN+rVV10's value. RPBE, without dispersion, has the same sign as r²SCAN+rVV10."}, {"quantity": "segregation energy to the second atomic layer (a fourfold site next to one cation)", "definition": "As for the value before, at this site.", "eV": {"r²SCAN+rVV10": -0.05, "HSE06-D3(BJ)": -0.09, "rev-vdW-DF2": -0.04, "RPBE": -0.06}, "agreement": "The slab's 3 methods with dispersion agree on the sign, and span 0.05 eV. RPBE, without dispersion, has the same sign as r²SCAN+rVV10."}, {"quantity": "segregation energy to the second atomic layer (a fourfold site next to two cations)", "definition": "As for the value before, at this site.", "eV": {"r²SCAN+rVV10": 0.1, "HSE06-D3(BJ)": 0.03, "rev-vdW-DF2": 0.13, "RPBE": 0.13}, "agreement": "The slab's 3 methods with dispersion agree on the sign, and span 0.10 eV. RPBE, without dispersion, has the same sign as r²SCAN+rVV10."}, {"quantity": "segregation energy to the second atomic layer (a threefold site next to one cation)", "definition": "As for the value before, at this site.", "eV": {"r²SCAN+rVV10": -0.13, "HSE06-D3(BJ)": -0.17, "rev-vdW-DF2": -0.09, "RPBE": -0.06}, "agreement": "The slab's 3 methods with dispersion agree on the sign, and span 0.08 eV, or 62% of r²SCAN+rVV10's value. RPBE, without dispersion, has the same sign as r²SCAN+rVV10."}, {"quantity": "segregation energy to the fourth atomic layer", "definition": "As for the value before, at this site.", "eV": {"r²SCAN+rVV10": -0.25, "HSE06-D3(BJ)": -0.26, "rev-vdW-DF2": -0.2, "RPBE": -0.18}, "agreement": "The slab's 3 methods with dispersion agree on the sign, and span 0.06 eV, or 24% of r²SCAN+rVV10's value. RPBE, without dispersion, has the same sign as r²SCAN+rVV10."}], "states": {"about": "All of these are r²SCAN+rVV10's, unless a key names another method. An atom's number is its place in the cell, and a bonded neighbour is any atom within about 1.3 times the sum of the covalent radii, which at a saddle can be a mere contact. Atoms' moments are Hirshfeld's. A slab's gap and edges are those of the whole thin slab at its k-points, surface states and underside included, so they aren't the material's own. Those points omit Γ, so they can overstate even the slab's gap, and serve only to compare states. The dipole is the whole cell's, and is positive where its positive end is on top.", "each": [{"state": "Mg in the top atomic layer", "formula": "In₈₁MgP₈₂H₂₄", "forms_relaxed_by_dft": 1, "bonded_neighbours_Å": {"Mg2": "P3 2.48, In11 2.91, In10 2.91, In14 3.46, In15 3.46"}, "bader_charges_e": {"Mg2": 1.42}, "moments_muB": {"cell": 1.0, "In10": 0.21, "In11": 0.2}, "gap_eV": {"r²SCAN+rVV10": 0.44, "HSE06-D3(BJ)": 0.64}, "band_edges_from_the_vacuum_eV": {"r²SCAN+rVV10": {"highest_filled": -4.61, "lowest_empty": -4.18}, "HSE06-D3(BJ)": {"highest_filled": -4.67, "lowest_empty": -4.02}}, "dipole_e_Å": 0.24, "positions_Å": "Mg2 8.39 7.79 21.32; P3 8.39 10.22 21.76; In10 6.17 6.21 20.27; In11 10.60 6.22 20.27; In14 6.51 10.41 20.07; In15 10.27 10.41 20.07"}, {"state": "Mg in the second atomic layer (a fourfold site next to one cation)", "formula": "In₈₁MgP₈₂H₂₄", "forms_relaxed_by_dft": 1, "bonded_neighbours_Å": {"Mg14": "P34 2.52, P3 2.54, P30 2.54, In13 3.20, In2 3.47"}, "bader_charges_e": {"Mg14": 1.59}, "moments_muB": {"cell": 1.0, "In11": 0.18, "In10": 0.18, "In2": 0.15}, "gap_eV": {"r²SCAN+rVV10": 0.39, "HSE06-D3(BJ)": 0.61}, "band_edges_from_the_vacuum_eV": {"r²SCAN+rVV10": {"highest_filled": -4.7, "lowest_empty": -4.31}, "HSE06-D3(BJ)": {"highest_filled": -4.76, "lowest_empty": -4.15}}, "dipole_e_Å": 0.24, "positions_Å": "In2 8.42 7.61 21.23; P3 8.58 10.02 21.81; In13 3.50 10.42 20.20; Mg14 6.70 10.42 20.16; P30 6.32 8.41 18.65; P34 6.31 12.50 18.79"}, {"state": "Mg in the second atomic layer (a fourfold site next to two cations)", "formula": "In₈₁MgP₈₂H₂₄", "forms_relaxed_by_dft": 1, "bonded_neighbours_Å": {"Mg10": "P26 2.49, P30 2.53, In9 2.87, In2 2.98"}, "bader_charges_e": {"Mg10": 1.51}, "moments_muB": {"cell": 1.0, "In2": 0.28, "In11": 0.17, "Mg10": 0.15}, "gap_eV": {"r²SCAN+rVV10": 0.69, "HSE06-D3(BJ)": 0.89}, "band_edges_from_the_vacuum_eV": {"r²SCAN+rVV10": {"highest_filled": -4.5, "lowest_empty": -3.81}, "HSE06-D3(BJ)": {"highest_filled": -4.53, "lowest_empty": -3.64}}, "dipole_e_Å": 0.33, "positions_Å": "In2 8.44 7.65 21.30; In9 3.26 6.24 20.01; Mg10 6.13 6.20 20.11; P26 6.34 4.15 18.71; P30 6.35 8.26 18.66"}, {"state": "Mg in the second atomic layer (a threefold site next to one cation)", "formula": "In₈₁MgP₈₂H₂₄", "forms_relaxed_by_dft": 1, "bonded_neighbours_Å": {"Mg9": "P29 2.47, P25 2.47, In10 2.97"}, "bader_charges_e": {"Mg9": 1.51}, "moments_muB": {"cell": 1.0, "In10": 0.2, "In2": 0.14, "Mg9": 0.13, "In11": 0.12}, "gap_eV": {"r²SCAN+rVV10": 0.51, "HSE06-D3(BJ)": 0.7}, "band_edges_from_the_vacuum_eV": {"r²SCAN+rVV10": {"highest_filled": -4.57, "lowest_empty": -4.06}, "HSE06-D3(BJ)": {"highest_filled": -4.62, "lowest_empty": -3.92}}, "dipole_e_Å": 0.32, "positions_Å": "Mg9 3.00 6.24 19.79; In10 5.91 6.25 20.36; P25 2.22 4.06 18.91; P29 2.22 8.40 18.87"}, {"state": "Mg in the fourth atomic layer", "formula": "In₈₁MgP₈₂H₂₄", "forms_relaxed_by_dft": 5, "bonded_neighbours_Å": {"Mg45": "P61 2.54, P57 2.55, P32 2.59, P29 2.59"}, "bader_charges_e": {"Mg45": 1.62}, "moments_muB": {"cell": 1.0, "In2": 0.16, "In10": 0.16, "In11": 0.16}, "gap_eV": {"r²SCAN+rVV10": 0.3, "HSE06-D3(BJ)": 0.55}, "band_edges_from_the_vacuum_eV": {"r²SCAN+rVV10": {"highest_filled": -4.62, "lowest_empty": -4.32}, "HSE06-D3(BJ)": {"highest_filled": -4.72, "lowest_empty": -4.17}}, "dipole_e_Å": 0.43, "positions_Å": "P29 2.22 8.41 18.89; P32 -2.08 8.40 18.90; Mg45 0.06 8.34 17.45; P57 0.06 6.28 15.95; P61 0.07 10.36 15.91"}, {"state": "Mg in the sixth atomic layer", "formula": "In₈₁MgP₈₂H₂₄", "forms_relaxed_by_dft": 2, "bonded_neighbours_Å": {"Mg73": "P89 2.51, P58 2.52, P93 2.53, P57 2.55"}, "bader_charges_e": {"Mg73": 1.62}, "moments_muB": {"cell": 1.0, "In10": 0.17, "In2": 0.15, "In11": 0.15}, "gap_eV": {"r²SCAN+rVV10": 0.2, "HSE06-D3(BJ)": 0.5}, "band_edges_from_the_vacuum_eV": {"r²SCAN+rVV10": {"highest_filled": -4.51, "lowest_empty": -4.32}, "HSE06-D3(BJ)": {"highest_filled": -4.66, "lowest_empty": -4.16}}, "dipole_e_Å": 0.63, "positions_Å": "P57 0.09 6.23 15.93; P58 4.18 6.21 15.73; Mg73 2.08 6.24 14.34; P89 2.14 4.21 12.87; P93 2.11 8.28 12.85"}]}, "run_times": ["r²SCAN+rVV10 relaxation in our DFT code, with the learned potential PET-MAD choosing the steps, 11 runs (188 atoms): 1,042 to 4,917 s each on 32 vCPUs (AMD EPYC, Intel Xeon).", "r²SCAN+rVV10 single point in our DFT code, with a search for lower electronic states, 11 runs (188 atoms): 234 to 912 s each on 32 vCPUs (AMD EPYC, Intel Xeon).", "rev-vdW-DF2 single point in our DFT code, with a search for lower electronic states, 6 runs (188 atoms): 327 to 1,031 s each on 32 vCPUs (AMD EPYC, Intel Xeon).", "RPBE single point in our DFT code, with a search for lower electronic states, 6 runs (188 atoms): 416 to 958 s each on 32 vCPUs (AMD EPYC, AMD EPYC 9755, Intel Xeon).", "HSE06-D3(BJ) single point in our DFT code, with a search for lower electronic states, 6 runs (188 atoms): 1,197 to 2,009 s each on 32 vCPUs (Intel Xeon)."]}